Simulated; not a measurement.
{"molecule": "Mo(NH2)2", "what": "How diamidomolybdenum ionises, takes up an electron and breaks into ions, in the gas", "formula": "H4MoN2", "ligands": {"NH2": "amido"}, "about": "Each species is calculated as one molecule in vacuum, in its lowest form found. Molecules are chosen to fill series, and some have never been made.", "series": ["The ions of M(NH2)2, in the gas", "The ions of Mo(NH2)X, in the gas", "The ions of MoX2, in the gas", "The ions of MoOₙ(NH2)2, in the gas", "The ions of Mo(NtBu)ₙ(NH2)2, in the gas", "The ions of MoCpₙ(NH2)2, in the gas", "The ions of MoCp₂₋ₙ(NH2)ₙ, in the gas", "The ions of MoF₂₋ₙ(NH2)ₙ, in the gas", "The ions of MoCl₂₋ₙ(NH2)ₙ, in the gas", "The ions of Mo(NH2)ₙ, in the gas", "Ions by the loss of NH2 from M(NH2)2, in the gas", "Ions by the loss of NH2 from Mo(NH2)X, in the gas", "Ions by the loss of X from Mo(NH2)X, in the gas", "Ions by the loss of X from MoX2, in the gas", "Ions by the loss of NH2 from MoOₙ(NH2)2, in the gas", "Ions by the loss of NH2 from Mo(NtBu)ₙ(NH2)2, in the gas", "Ions by the loss of NH2 from MoCpₙ(NH2)2, in the gas", "Ions by the loss of NH2 from Mo(NH2)ₙ, in the gas"], "method": {"program": "PySCF 2.15.1, with density fitting. Our own code converges most of its orbitals, by direct minimisation, moves the atoms, and does some of its sums in a faster order.", "structures": "Relaxed in ωB97X-D3(BJ) and def2-TZVP (def2-SVP on C and H past 12 atoms), with core potentials beyond Kr, and with diffuse s and p functions for an anion. Differences of its forces gave the harmonic vibrations. Hirshfeld's charges and spins rest on spherical, spin-restricted Hartree–Fock atoms in their ground configurations, with fractional fillings.", "search": "A neutral's shapes, conformers and spins were searched with the learned potential OrbMol-v2, and then with DFT. Each ion was relaxed in its likely spins, first in def2-SVP, from the neutral's structure, from forms that the potential proposed and, with up to 8 atoms, from stretched and bent ones. It's the lowest form that any start reached, even if its bonds changed. Other isomers weren't searched for, and may lie lower.", "energies": "Differences of single points on those structures, with all electrons and scalar relativity (X2C), in x2c-TZVPPall with diffuse s, p and d functions (on H, x2c-TZVPall with a diffuse s). Each electronic state is the lowest found in ωB97X-D3(BJ), and the other methods start from it. Open shells are unrestricted, and so is a singlet where that was found to lower it. The main method is ωB97M-V, whose VV10 term is added after convergence, and B2GP-PLYP is a double hybrid. Each species has the spin that is lowest in ωB97M-V, unless all three other functionals put another lower. PBE0, and r²SCAN more so, tend to spread a hole or an extra electron too widely, which makes such ions too stable. An anion counts only if it holds its electron, in ωB97M-V and at its own structure, since the energy of one that doesn't depends on the basis.", "CCSD(T)": "On BHandHLYP's determinant of the same state, in x2c-QZVPPall with diffuse s to f functions (on H, x2c-TZVPPall with diffuse s and p). The empty orbitals are cut to the natural ones with fillings over about 10⁻⁴, and MP2 adds the rest. The valence is correlated, with the outer core of groups 1 to 12 and the filled d shell of groups 13 and 14. It isn't extrapolated to a complete basis.", "shared_terms": "Every method's value includes the same spin–orbit shift, from two-component X2C with Boettger's screening, in a split-valence basis, with 30% exact and 70% non-collinear Slater exchange, whose spin part is scaled where a transition metal's spin would otherwise change. In tests that scaling itself lowered a state by up to 0.14 eV (2% of an ionisation energy), and which states had it isn't recorded. The shift can also miss much of a degenerate level's lowering, which matters most in small radicals of heavy metals. Adiabatic values and thresholds are for 0 K, with the same unscaled zero-point energies. Vertical ones have none. An affinity is positive where the anion lies below the neutral.", "neutrals_whose_search_was_refined_in_PBE0-D3(BJ)_in_dft": ["NH2"]}, "checks_against_measurements": ["On 24 measured vertical ionisation energies of transition metals' compounds (d⁰ and d¹⁰ halides and oxides, metallocenes and two carbonyls), ωB97M-V is off by a mean of 0.22 eV (2.3%), which passes the limit of 5% that was set beforehand, as do its trends. It had no case like this one, so this counts as unchecked.", "On 23 measured adiabatic ionisation energies of transition metals' compounds (small oxides, carbonyls, Cp compounds and three monofluorides), ωB97M-V is off by a mean of 0.22 eV (2.9%), which passes the limit of 5% that was set beforehand, as do its trends. It had no case like this one, so this counts as unchecked.", "On 36 measured adiabatic electron affinities of transition metals' compounds (mostly oxides and carbonyls, with only two halides), ωB97M-V is off by a mean of 0.20 eV (9.8%), which passes the limit of 12% that was set beforehand, as do its trends. It had no case like this one, so this counts as unchecked.", "On 14 measured vertical detachment energies (two thirds of them of metal halides' closed-shell anions), ωB97M-V is off by a mean of 0.13 eV (2.7%), but that is too few to judge. It gave no value for 1 more. Its mean signed error is -2.0%, and its largest is 0.22 eV. Its differences between related molecules are 17% off, and 5 of the 5 that are clearly not zero have the right sign. The other methods' mean errors are PBE0-D3(BJ) 11.1% on 14, r²SCAN-D4 15.0% on 14, B2GP-PLYP-D3(BJ) 5.4% on 14, CCSD(T) 1.2% on 14.", "On 16 measured thresholds of dissociative ionisation (of halomethanes, three hydrides and three carbonyls), ωB97M-V is off by a mean of 0.25 eV (2.1%), which passes the limit of 3% that was set beforehand, as do its trends. It had no case like this one, so this counts as unchecked.", "Vertical affinities and the other thresholds have no check of their own."], "check_of_the_search": "120 of these molecules, of up to 25 atoms, were drawn at random and calculated again from other starts, with twice the search. Of 63 main-group ones, 59 kept their ionisation energies and adiabatic affinity within 0.05 eV (about 0.5% of an ionisation energy), and in 1 a value changed by over 0.2 eV or only one search found the ion. Of 57 with a transition metal, 54 kept their ionisation energies and adiabatic affinity within 0.05 eV (about 0.5% of an ionisation energy), and in none a value changed by over 0.2 eV or only one search found the ion.", "check_in_a_second_code": "Psi4 1.11 repeated ωB97M-V's single points for 56 small molecules drawn at random, from its own first guess and with no search for the electronic state. Of 99 adiabatic ionisation energies and affinities, 88 agree within 0.02 eV (about 0.2% of an ionisation energy, or 1% of an affinity), and 9 differ by over 0.1 eV. In 8 of those Psi4's total energies are the higher, as they would be if it stopped in a higher state. The median difference is 0.3 meV. ", "doubts": ["Some of these results are doubtful; see the notes after them."], "ionisation": {"vertical_ionisation_energy": {"eV": {"ωB97M-V": 7.19, "PBE0-D3(BJ)": 7.22, "r²SCAN-D4": 7.23, "B2GP-PLYP-D3(BJ)": 7.21, "CCSD(T)": 7.27}, "agreement": "They agree on its sign, and span 0.08 eV (1% of ωB97M-V's).", "of_which_eV": {"spin–orbit": 0.0}}, "adiabatic_ionisation_energy": {"eV": {"ωB97M-V": 6.84, "PBE0-D3(BJ)": 6.82, "r²SCAN-D4": 6.78, "B2GP-PLYP-D3(BJ)": 6.8, "CCSD(T)": 6.9}, "agreement": "They agree on its sign, and span 0.12 eV (2% of ωB97M-V's).", "of_which_eV": {"zero-point": 0.02, "spin–orbit": 0.0}}, "the_ion's_relaxation_from_the_neutral's_structure_in_ωB97M-V_eV": -0.38, "the_orbital_that_is_emptied_in_ωB97M-V": {"percent_on": {"Mo 5s": 41, "Mo 4d": 38, "N 2p": 16, "beyond the free atoms' filled and partly filled shells": 6}, "rms_radius_Å": 1.7, "without_that_electron_it_is_a": "quartet"}}, "attachment": {"vertical_electron_affinity": {"eV": {"ωB97M-V": 0.45, "PBE0-D3(BJ)": 0.24, "r²SCAN-D4": 0.21, "B2GP-PLYP-D3(BJ)": 0.32, "CCSD(T)": 0.48}, "agreement": "They agree on its sign, and span 0.27 eV (60% of ωB97M-V's).", "of_which_eV": {"spin–orbit": 0.0}}, "adiabatic_electron_affinity": {"eV": {"ωB97M-V": 0.54, "PBE0-D3(BJ)": 0.3, "r²SCAN-D4": 0.26, "B2GP-PLYP-D3(BJ)": 0.42, "CCSD(T)": 0.58}, "agreement": "They agree on its sign, and span 0.32 eV (59% of ωB97M-V's).", "of_which_eV": {"zero-point": 0.04, "spin–orbit": 0.0}}, "anion's_vertical_detachment_energy": {"eV": {"ωB97M-V": 0.54, "PBE0-D3(BJ)": 0.28, "r²SCAN-D4": 0.24, "B2GP-PLYP-D3(BJ)": 0.4, "CCSD(T)": 0.54}, "agreement": "They agree on its sign, and span 0.30 eV (56% of ωB97M-V's).", "of_which_eV": {"spin–orbit": 0.0}}, "the_ion's_relaxation_from_the_neutral's_structure_in_ωB97M-V_eV": -0.05, "the_extra_electron's_orbital_in_the_relaxed_anion_in_ωB97M-V": {"percent_on": {"Mo 5s": 69, "Mo 4d": 24, "beyond the free atoms' filled and partly filled shells": 5}, "rms_radius_Å": 2.6, "without_that_electron_it_is_a": "quintet"}}, "breaking": {"a_threshold_is": "The least energy that an electron has to bring, for two parts at rest in their lowest forms. An ion can appear later than that, since no barrier or rate of breaking is calculated, and attachment happens only at the molecule's resonances, which aren't calculated either. A negative threshold means that the step gives out energy. To break a bond into neutrals or an ion pair, an electron usually has to excite the molecule first, which can take several eV more than the energy given. Only the breaks that are listed were calculated, and another, such as one within a ligand or the loss of H2 or HX, may need less.", "breaks": [{"parts": [{"species": "Mo(NH2)", "name": "amidomolybdenum", "spins": {"Mo(NH2)": "sextet", "Mo(NH2)⁺": "quintet", "Mo(NH2)⁻": "quintet"}, "in_ωB97M-V_eV": {"adiabatic ionisation energy": 6.75, "adiabatic electron affinity": 0.61}}, {"species": "NH2", "name": "amino radical", "spins": {"NH2": "doublet", "NH2⁺": "triplet", "NH2⁻": "singlet"}, "in_ωB97M-V_eV": {"adiabatic ionisation energy": 11.11, "adiabatic electron affinity": 0.67}}], "thresholds": [{"bond dissociation energy at 0 K": "Mo(NH2)2 → Mo(NH2) + NH2", "eV": {"ωB97M-V": 3.6, "PBE0-D3(BJ)": 3.53, "r²SCAN-D4": 3.48, "B2GP-PLYP-D3(BJ)": 3.67, "CCSD(T)": 3.69}, "agreement": "They agree on its sign, and span 0.21 eV (6% of ωB97M-V's).", "of_which_eV": {"zero-point": -0.21, "spin–orbit": 0.0}}, {"dissociative ionisation": "e⁻ + Mo(NH2)2 → Mo(NH2)⁺ + NH2 + 2 e⁻", "eV": {"ωB97M-V": 10.34, "PBE0-D3(BJ)": 10.3, "r²SCAN-D4": 10.26, "B2GP-PLYP-D3(BJ)": 10.39, "CCSD(T)": 10.4}, "agreement": "They agree on its sign, and span 0.14 eV (1% of ωB97M-V's).", "of_which_eV": {"zero-point": -0.17, "spin–orbit": 0.0}, "dissociation_energy_of_Mo(NH2)2⁺_into_these_in_ωB97M-V_eV": 3.51}, {"dissociative ionisation": "e⁻ + Mo(NH2)2 → Mo(NH2) + NH2⁺ + 2 e⁻", "eV": {"ωB97M-V": 14.7, "PBE0-D3(BJ)": 14.63, "r²SCAN-D4": 14.56, "B2GP-PLYP-D3(BJ)": 14.75, "CCSD(T)": 14.82}, "agreement": "They agree on its sign, and span 0.26 eV (2% of ωB97M-V's).", "of_which_eV": {"zero-point": -0.27, "spin–orbit": 0.0}, "dissociation_energy_of_Mo(NH2)2⁺_into_these_in_ωB97M-V_eV": 7.87}, {"dissociative attachment": "e⁻ + Mo(NH2)2 → Mo(NH2)⁻ + NH2", "eV": {"ωB97M-V": 2.99, "PBE0-D3(BJ)": 3.13, "r²SCAN-D4": 3.08, "B2GP-PLYP-D3(BJ)": 3.15, "CCSD(T)": 3.0}, "agreement": "They agree on its sign, and span 0.16 eV (5% of ωB97M-V's).", "of_which_eV": {"zero-point": -0.21, "spin–orbit": 0.0}, "dissociation_energy_of_Mo(NH2)2⁻_into_these_in_ωB97M-V_eV": 3.53}, {"dissociative attachment": "e⁻ + Mo(NH2)2 → Mo(NH2) + NH2⁻", "eV": {"ωB97M-V": 2.93, "PBE0-D3(BJ)": 2.99, "r²SCAN-D4": 2.95, "B2GP-PLYP-D3(BJ)": 3.02, "CCSD(T)": 2.97}, "agreement": "They agree on its sign, and span 0.09 eV (3% of ωB97M-V's).", "of_which_eV": {"zero-point": -0.22, "spin–orbit": 0.0}, "dissociation_energy_of_Mo(NH2)2⁻_into_these_in_ωB97M-V_eV": 3.47}, {"ion pair": "e⁻ + Mo(NH2)2 → Mo(NH2)⁺ + NH2⁻ + e⁻", "eV": {"ωB97M-V": 9.67, "PBE0-D3(BJ)": 9.76, "r²SCAN-D4": 9.73, "B2GP-PLYP-D3(BJ)": 9.75, "CCSD(T)": 9.68}, "agreement": "They agree on its sign, and span 0.09 eV (1% of ωB97M-V's).", "of_which_eV": {"zero-point": -0.18, "spin–orbit": 0.0}}]}], "notes": ["In ωB97M-V the lowest dissociative ionisation here is e⁻ + Mo(NH2)2 → Mo(NH2)⁺ + NH2 + 2 e⁻, at 10.34 eV. It's the lowest in the other methods too.", "In ωB97M-V the lowest dissociative attachment here is e⁻ + Mo(NH2)2 → Mo(NH2) + NH2⁻, at 2.93 eV. It's the lowest in the other methods too."]}, "structures": [{"species": "Mo(NH2)2", "spin": "quintet", "⟨S²⟩_in_ωB97M-V": 6.02, "spins_relaxed": ["singlet", "triplet", "quintet"], "starts_relaxed": {"by the learned potential": 74, "by DFT": 17}, "in_ωB97X-D3(BJ)": {"parts": [{"part": "Mo", "count": 1, "Hirshfeld_charge_e": 0.42, "Hirshfeld_spin": 3.81}, {"part": "NH2", "count": 2, "distances_Å": {"Mo–N": 1.971}, "Hirshfeld_charge_e": -0.21, "Hirshfeld_spin": 0.09}], "angles_degrees": {"N–Mo–N": [141]}, "zero_point_energy_eV": 1.355, "harmonic_wavenumbers_cm⁻¹": "119 273 366 554 567 583 601 642 652 1572 1574 3546 3547 3626 3627", "atoms_Å": "Mo 0.000 0.000 0.000; N 1.673 -0.394 0.964; H 2.266 0.308 1.390; H 1.904 -1.291 1.372; N -1.895 0.424 0.332; H -2.604 -0.260 0.567; H -2.238 1.338 0.601"}}, {"species": "Mo(NH2)2⁺", "spin": "quartet", "⟨S²⟩_in_ωB97M-V": 3.78, "spins_relaxed": ["doublet", "quartet", "sextet"], "starts_relaxed": {"by the learned potential": 48, "by DFT": 11}, "in_ωB97X-D3(BJ)": {"parts": [{"part": "Mo", "count": 1, "Hirshfeld_charge_e": 0.95, "Hirshfeld_spin": 2.91}, {"part": "NH2", "count": 2, "distances_Å": {"Mo–N": 1.883}, "Hirshfeld_charge_e": 0.03, "Hirshfeld_spin": 0.05}], "angles_degrees": {"N–Mo–N": [113]}, "zero_point_energy_eV": 1.373, "harmonic_wavenumbers_cm⁻¹": "106 193 366 634 645 646 699 740 767 1564 1568 3506 3514 3604 3604", "atoms_Å": "Mo 0.000 0.000 0.000; N 1.342 -0.315 1.282; H 1.587 0.321 2.035; H 1.767 -1.226 1.441; N -1.674 0.397 0.766; H -2.152 -0.183 1.449; H -2.113 1.313 0.715"}}, {"species": "Mo(NH2)2⁻", "spin": "quartet", "⟨S²⟩_in_ωB97M-V": 3.85, "spins_relaxed": ["doublet", "quartet", "sextet"], "starts_relaxed": {"by the learned potential": 66, "by DFT": 16}, "in_ωB97X-D3(BJ)": {"parts": [{"part": "Mo", "count": 1, "Hirshfeld_charge_e": -0.27, "Hirshfeld_spin": 2.92}, {"part": "NH2", "count": 2, "distances_Å": {"Mo–N": 2.006}, "Hirshfeld_charge_e": -0.37, "Hirshfeld_spin": 0.04}], "angles_degrees": {"N–Mo–N": [155]}, "zero_point_energy_eV": 1.312, "harmonic_wavenumbers_cm⁻¹": "73 230 368 448 461 511 533 576 592 1541 1543 3533 3534 3611 3613", "atoms_Å": "Mo 0.000 0.000 0.000; N 1.832 -0.457 0.676; H 2.485 0.214 1.064; H 2.141 -1.388 0.927; N -1.955 0.415 0.172; H -2.684 -0.280 0.275; H -2.333 1.318 0.432"}}], "notes_on_the_results": {"doubts": ["In the reference determinant of B2GP-PLYP-D3(BJ), Mo(NH2)2⁻ is a mixture of spins (⟨S²⟩ is 4.19, against 3.75 for a pure quartet), which makes B2GP-PLYP-D3(BJ) less sure.", "Mo(NH2) keeps 1 imaginary mode, of up to 197i cm⁻¹, which pushing the atoms that way didn't remove.", "In the reference determinant of B2GP-PLYP-D3(BJ), Mo(NH2)2⁻ at the neutral's structure is a mixture of spins (⟨S²⟩ is 4.23, against 3.75 for a pure quartet), which makes B2GP-PLYP-D3(BJ) less sure."]}, "run_times": ["search over shapes, conformers and spins, with the learned potential OrbMol-v2, 2 runs (4 to 7 atoms): 16 to 43 s each on 4 vCPUs (AMD EPYC).", "ωB97X-D3(BJ) relaxations of a neutral species, with its vibrations, and its single points in four functionals and with spin–orbit coupling, and its ions at that structure, its Hartree–Fock orbitals and its dipole in small fields, in PySCF, 3 runs (3 to 7 atoms): 36 to 1,489 s each on 4 vCPUs (AMD EPYC, Intel Xeon).", "CCSD(T) in a quadruple-zeta basis, in PySCF, 9 runs (4 to 7 atoms): 93 to 548 s each on 8 vCPUs (AMD EPYC, Intel Xeon).", "search over the ions' shapes, conformers and spins, with the learned potential OrbMol-v2, 3 runs (3 to 7 atoms): 15 to 41 s each on 4 vCPUs (AMD EPYC, Intel Xeon).", "ωB97X-D3(BJ) relaxations of a cation, with its vibrations, and its single points in four functionals and with spin–orbit coupling, in PySCF, 3 runs (3 to 7 atoms): 22 to 688 s each on 4 vCPUs (AMD EPYC).", "ωB97X-D3(BJ) relaxations of an anion, with its vibrations, and its single points in four functionals and with spin–orbit coupling, in PySCF, 3 runs (3 to 7 atoms): 26 to 899 s each on 4 vCPUs (AMD EPYC, Intel Xeon).", "CCSD(T) in a quadruple-zeta basis, in PySCF, 3 runs (3 atoms): 9 to 10 s each on 4 vCPUs (AMD EPYC)."]}